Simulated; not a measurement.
{"formula": "Co4Ni2Ir3", "space_group": "C2/m", "property": "Bader charges", "method": {"name": "r²SCAN, with Bader's analysis of the density", "program": "our DFT code", "known_error": "In our tests on over 100 crystals, our DFT code's and VASP's mean charges of an element differed by 0.01 e in the median, and by about 0.3 e at most, in perchlorates, where our DFT code's match a calculation with all the electrons."}, "notes": ["Sites are numbered by element in the order of the structure's list, and are given only where an element's atoms differ by 0.05 e or more.", "A Bader charge is not an oxidation state: in a salt it's usually smaller, and in an alloy it also counts how the atoms share the space.", "Our own script averages the atoms' charges, and gives any maximum of the density on a bond between two like atoms of a non-metal or metalloid to those atoms.", "Electrons between the atoms, as in an electride, count as an atom's unless the density has a maximum there.", "The values leave out spin–orbit coupling.", "The remaining notes are on the crystal's structure and ground state.", "r²SCAN puts the magnetic metals Cr, Fe and Co too low in energy beside many of their compounds, so one that has been made can seem unstable, most of all where that element is among its competing phases.", "r²SCAN can give a metal moments that are too large, or that the real one lacks, and can choose the wrong order."], "values": {"mean_charges_e": {"Co": 0.3, "Ni": 0.08, "Ir": -0.46}, "charges_of_unlike_sites_e": {"Ir1": -0.4, "Ir2": -0.48}, "mean_basin_volumes_Å3": {"Co": 10.2, "Ni": 10.4, "Ir": 15.7}}, "structure": {"cell": {"a": 10.675, "b": 3.694, "c": 5.819, "beta": 108.53}, "sites": [["Co", "4i", 0.1143, 0, 0.6698], ["Co", "4i", 0.3239, 0, 0.9939], ["Ni", "4i", 0.2247, 0, 0.3343], ["Ir", "2a", 0, 0, 0], ["Ir", "4i", 0.4428, 0, 0.6626]], "relaxed_in": "r²SCAN", "starting_structure": "a calculated one from the Alexandria database"}, "ground_state": {"method": "r²SCAN", "program": "our DFT code", "energy_above_hull_meV_per_atom": 59, "magnetic_order": "ferromagnetic"}, "run_times": {"this_property": ["Our DFT code, r²SCAN single point with Bader charges (9 atoms, 960 k-points, spin-polarised): 2.6 min on 16 vCPUs (Intel Xeon)."]}}